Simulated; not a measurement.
{"material": "amorphous SiO₂/largely crystalline HfO₂ with an oxide layer of 75% Li and 25% Ba", "family": "dipole layers between amorphous silica and largely crystalline hafnia", "design": {"dopant": "Li", "codopant": "Ba", "share": 25}, "added_cations_1e14_per_cm2": {"Ba": 1.81, "Li": 5.44}, "method": "Learned potentials made this structure. NEP89 quenched the two films, and PET-MAD relaxed them, and then, with every mass set to 25 u, melted the middle of the stack at 5000 K, held it at 3200 K for 4.5 ps, cooled it to 1400 K in 9 ps and then to 100 K, and relaxed it. r²SCAN at 500 eV (PAW, Γ point, dipole correction) then relaxed it for up to 12 steps, towards 0.12 eV/Å. Atoms tagged 0 stayed where the potentials put them, and those tagged 2 moved as one body. The undoped stacks' and crystalline oxides' values were calculated beforehand in the DFT code, with the same PAW files. A threshold shift is the vacuum step of a blank, which is the same stack with a layer of HfO₂, less this stack's.", "check_against_measurements": "This method missed its check: for six elements, differences between mean shifts were 0.32 V off, where 0.25 was allowed and predicting no change gives 0.44. That supports a large change's direction, and not its size. The other quantities are unchecked. No measured shift was compared for Ba. No measured shift was compared for Li.", "limits": "There is no silicon channel, gate metal or fixed charge, and the layer was put at the interface by hand. The potentials have no explicit long-range electrostatics. PET-MAD's energies favour large dipoles more than r²SCAN's do, so it probably exaggerates differences between layers. The slab's free faces can set its gap. The melt's height is fixed by an assumed volume for each oxide, which the added thickness mostly repeats.", "note": "This is one small glass. Its step scatters from glass to glass by 0.6 to 1.2 V, depending on the layer, so only the mean of many is a prediction. A state's shares are as the DFT code divides it among the atoms, and another division would give other shares.", "zero_of_the_shifts": "The blank only adds HfO₂ to HfO₂, which should shift nothing, yet its vacuum step lies 0.26 ± 0.05 V from that of the stack with no layer, for an unknown cause. So the zero of these shifts is unsure by about that much, and those from the blank were mostly more negative than the measured ones.", "threshold_shift_of_all_cells_V": {"mean": -1.077, "standard_error": 0.077, "cells": 126, "mean_from_the_stack_with_no_layer": -0.805}, "r2SCAN": {"vacuum_step_hafnia_less_silica_eV": -1.131, "slab_gap_eV": 3.813, "highest_filled_state_shares": {"Si": 0.02, "O": 0.92, "Hf": 0.02, "Li": 0.03, "Ba": 0.01}, "lowest_empty_state_shares": {"Si": 0.0, "O": 0.43, "Hf": 0.56, "Li": 0.0, "Ba": 0.0}, "threshold_shift_V": -1.011, "largest_force_left_eV_per_angstrom": 0.584, "dopants": {"Ba": {"effective_coordination_number": 5.97, "oxygen_bond_angstrom": 2.712, "share_of_its_oxygens_on_Si": 0.69, "share_of_its_oxygens_on_Hf": 0.77}, "Li": {"effective_coordination_number": 3.12, "oxygen_bond_angstrom": 1.939, "share_of_its_oxygens_on_Si": 0.61, "share_of_its_oxygens_on_Hf": 0.78}}, "Si_O_Si_bridges": 39, "oxygens_on_one_Si": 19, "O_O_bonds": 0}, "structure_from_the_learned_potentials": {"cell_angstrom": [10.5, 10.5, 28.0], "elements": "Si Si O O O Si O Si Si O O Si O O Si O O O O O O Si O O Si Si Si Si O O O Si O O O O Si O Si O O O O O Si O O O Si O O Si O Si O O Si O O O Si O Si O O O O O Si O Si O Hf O Hf O O O O O O O O O Hf Hf Hf Hf O O O O O O O Hf Hf Hf O O O O O Hf Hf O O O O Hf O Hf O O O Hf O Hf Hf O Hf O O Hf O O O O Hf Hf Hf O Hf O O O O O Hf O Hf O O O O Li Li Ba Li O Li Li Ba Li O O O", "tags": "1101001110111000010010110100001001100010000000110111110001011111001110111111111111212121212221121122212222212222121221221212122121211121211112221111111111111", "positions_angstrom": [[9.199, 6.59, 12.198], [5.715, 7.519, 9.514], [6.332, 1.3, 5.217], [1.174, 3.625, 11.397], [5.314, 8.679, 8.425], [4.929, 1.329, 6.071], [4.123, 1.557, 18.014], [8.702, 4.486, 10.364], [3.645, 0.868, 11.069], [9.841, 3.925, 6.944], [8.77, 3.262, 11.426], [7.629, 0.009, 13.172], [10.09, 5.165, 9.848], [1.359, 10.039, 5.464], [8.41, 9.022, 7.411], [3.289, 8.158, 5.644], [5.456, 6.79, 6.44], [8.1, 5.68, 11.316], [3.045, 9.826, 7.657], [9.927, 9.384, 6.982], [4.513, 6.57, 10.044], [8.284, 3.799, 7.406], [2.592, 1.747, 10.218], [7.813, 10.18, 11.579], [10.483, 0.13, 6.109], [2.537, 9.534, 13.409], [7.74, 1.018, 5.992], [6.879, 6.454, 7.135], [4.402, 2.863, 6.151], [0.426, 1.409, 6.979], [0.195, 1.096, 11.059], [3.821, 6.833, 6.423], [3.861, 0.31, 5.381], [3.744, 6.741, 16.676], [8.642, 6.423, 13.704], [8.003, 7.577, 6.806], [0.567, 2.962, 7.37], [3.082, 6.84, 7.901], [1.042, 2.238, 10.416], [7.867, 2.301, 6.978], [8.279, 9.181, 9.003], [9.19, 0.723, 5.238], [6.716, 6.516, 8.754], [3.444, 5.372, 5.797], [4.472, 10.071, 8.43], [1.948, 3.514, 6.796], [6.098, 0.348, 13.629], [4.484, 0.033, 9.961], [2.856, 9.693, 6.026], [0.966, 9.296, 13.268], [9.53, 3.668, 14.013], [3.425, 5.813, 9.095], [6.536, 8.145, 10.744], [0.211, 7.341, 16.42], [8.104, 3.951, 8.998], [0.556, 2.949, 8.988], [3.469, 4.04, 6.746], [3.055, 10.179, 11.989], [7.447, 10.14, 6.773], [6.91, 3.521, 13.33], [5.891, 1.691, 17.911], [2.784, 0.22, 14.51], [0.851, 5.105, 10.838], [0.286, 6.038, 12.09], [3.98, 4.497, 8.251], [5.157, 0.792, 7.604], [2.184, 5.639, 10.112], [8.467, 1.427, 13.333], [8.453, 3.015, 12.996], [7.414, 4.981, 6.71], [7.974, 8.895, 10.606], [9.154, 8.028, 11.371], [7.793, 3.991, 18.357], [2.64, 5.403, 18.852], [8.058, 10.475, 18.888], [4.16, 9.67, 16.739], [9.269, 8.458, 19.19], [0.682, 6.382, 15.224], [5.737, 1.512, 16.225], [0.204, 4.346, 16.928], [6.15, 5.681, 18.274], [10.002, 0.257, 18.373], [2.389, 9.622, 22.774], [3.907, 2.805, 14.767], [2.386, 2.937, 21.249], [0.862, 1.768, 18.432], [5.886, 8.186, 21.254], [3.525, 1.224, 16.048], [4.137, 6.783, 20.768], [5.902, 3.083, 18.925], [9.388, 9.618, 22.779], [7.636, 9.305, 20.962], [2.386, 1.561, 22.721], [0.712, 6.936, 17.926], [7.645, 9.329, 17.43], [4.139, 0.272, 22.346], [4.188, 6.564, 18.617], [9.484, 5.037, 15.48], [2.387, 6.812, 22.724], [0.637, 9.305, 20.959], [0.64, 6.784, 20.767], [8.195, 9.547, 14.299], [0.637, 4.055, 20.956], [5.887, 2.938, 21.249], [7.638, 0.271, 22.347], [2.384, 4.37, 22.775], [7.635, 6.785, 20.768], [8.903, 5.63, 18.712], [4.136, 1.534, 20.765], [7.637, 5.521, 22.348], [0.639, 1.533, 20.763], [9.387, 2.937, 21.248], [9.658, 3.126, 19.097], [5.888, 4.366, 22.778], [9.09, 7.007, 16.409], [4.136, 5.521, 22.35], [7.638, 1.533, 20.764], [7.557, 7.296, 18.037], [0.638, 5.521, 22.346], [9.387, 6.808, 22.722], [0.726, 9.003, 18.577], [4.137, 4.056, 20.961], [2.726, 8.255, 19.099], [9.387, 8.187, 21.253], [0.554, 8.923, 16.533], [4.14, 9.308, 20.957], [9.387, 1.557, 22.717], [7.81, 4.418, 16.402], [2.388, 8.188, 21.252], [4.065, 9.979, 18.709], [0.638, 0.272, 22.345], [6.541, 7.424, 16.243], [5.404, 2.202, 13.654], [3.406, 8.245, 13.901], [5.886, 9.615, 22.783], [5.959, 0.319, 18.904], [9.388, 4.368, 22.776], [2.051, 3.105, 19.194], [4.745, 7.777, 15.409], [7.645, 1.766, 17.867], [0.612, 5.025, 18.772], [5.888, 1.556, 22.716], [7.638, 4.056, 20.959], [5.884, 6.807, 22.724], [1.644, 1.714, 16.607], [8.073, 7.829, 14.984], [6.674, 5.574, 13.337], [0.004, 0.464, 14.906], [6.136, 5.484, 16.128], [2.048, 0.1, 18.799], [6.93, 10.324, 15.924], [0.29, 9.912, 11.655], [2.729, 5.367, 14.034], [3.871, 3.359, 18.85], [5.623, 8.169, 19.08], [4.527, 1.925, 11.942], [5.159, 6.107, 14.389]]}, "structure_after_r2SCAN": {"cell_angstrom": [10.5, 10.5, 28.0], "elements": "Si Si O O O Si O Si Si O O Si O O Si O O O O O O Si O O Si Si Si Si O O O Si O O O O Si O Si O O O O O Si O O O Si O O Si O Si O O Si O O O Si O Si O O O O O Si O Si O Hf O Hf O O O O O O O O O Hf Hf Hf Hf O O O O O O O Hf Hf Hf O O O O O Hf Hf O O O O Hf O Hf O O O Hf O Hf Hf O Hf O O Hf O O O O Hf Hf Hf O Hf O O O O O Hf O Hf O O O O Li Li Ba Li O Li Li Ba Li O O O", "tags": "1101001110111000010010110100001001100010000000110111110001011111001110111111111111212121212221121122212222212222121221221212122121211121211112221111111111111", "positions_angstrom": [[9.286, 6.82, 12.025], [5.73, 7.531, 9.52], [6.332, 1.3, 5.217], [1.112, 3.712, 11.406], [5.314, 8.679, 8.425], [4.929, 1.329, 6.071], [4.359, 2.304, 17.333], [8.723, 4.618, 10.292], [3.711, 0.993, 11.032], [9.841, 3.925, 6.944], [8.693, 3.45, 11.404], [7.439, 0.156, 13.003], [10.137, 5.211, 9.748], [1.359, 10.039, 5.464], [8.41, 9.022, 7.411], [3.289, 8.158, 5.644], [5.456, 6.79, 6.44], [8.179, 5.904, 11.162], [3.045, 9.826, 7.657], [9.927, 9.384, 6.982], [4.536, 6.575, 10.046], [8.284, 3.799, 7.406], [2.662, 1.943, 10.233], [7.594, 10.389, 11.396], [10.483, 0.13, 6.109], [2.414, 9.717, 13.192], [7.74, 1.018, 5.992], [6.879, 6.454, 7.135], [4.402, 2.863, 6.151], [0.426, 1.409, 6.979], [0.24, 1.21, 11.142], [3.821, 6.833, 6.423], [3.861, 0.31, 5.381], [4.042, 7.418, 16.194], [8.731, 6.678, 13.522], [8.003, 7.577, 6.806], [0.567, 2.962, 7.37], [3.082, 6.84, 7.901], [1.086, 2.332, 10.436], [7.867, 2.301, 6.978], [8.279, 9.181, 9.003], [9.19, 0.723, 5.238], [6.716, 6.516, 8.754], [3.444, 5.372, 5.797], [4.472, 10.071, 8.43], [1.948, 3.514, 6.796], [5.961, 0.112, 13.702], [4.51, 0.107, 9.924], [2.856, 9.693, 6.026], [0.878, 9.37, 13.034], [9.359, 3.873, 13.915], [3.459, 5.818, 9.087], [6.546, 8.16, 10.754], [0.348, 7.987, 15.916], [8.104, 3.951, 8.998], [0.556, 2.949, 8.988], [3.469, 4.04, 6.746], [2.889, 10.311, 11.749], [7.447, 10.14, 6.773], [6.697, 3.998, 13.196], [6.086, 2.421, 17.348], [2.619, 0.488, 14.22], [0.866, 5.176, 10.786], [0.325, 6.222, 11.939], [3.98, 4.497, 8.251], [5.157, 0.792, 7.604], [2.222, 5.635, 10.078], [7.799, 1.771, 13.189], [8.179, 3.362, 12.931], [7.414, 4.981, 6.71], [7.914, 9.034, 10.578], [9.188, 8.288, 11.3], [7.909, 4.766, 17.989], [2.866, 6.149, 18.385], [8.25, 11.293, 18.432], [4.406, 10.29, 16.277], [9.504, 9.183, 18.689], [0.8, 6.876, 14.841], [6.164, 2.069, 15.688], [0.4, 4.853, 16.629], [6.377, 6.432, 17.914], [10.206, 1.046, 17.968], [2.554, 10.392, 22.257], [3.909, 3.089, 14.536], [2.552, 3.708, 20.732], [0.79, 2.738, 17.741], [6.051, 8.957, 20.738], [3.139, 1.641, 15.745], [4.302, 7.554, 20.252], [6.013, 3.816, 18.399], [9.553, 10.389, 22.262], [7.801, 10.076, 20.445], [2.551, 2.332, 22.204], [0.931, 7.668, 17.417], [7.883, 10.065, 17.049], [4.304, 1.043, 21.829], [4.453, 7.297, 18.109], [9.642, 5.521, 15.117], [2.552, 7.583, 22.207], [0.802, 10.076, 20.442], [0.805, 7.555, 20.251], [8.449, 9.857, 13.876], [0.802, 4.826, 20.439], [6.052, 3.709, 20.732], [7.803, 1.042, 21.83], [2.55, 5.141, 22.258], [7.8, 7.556, 20.251], [9.137, 6.362, 18.296], [4.301, 2.305, 20.248], [7.802, 6.292, 21.831], [0.804, 2.304, 20.246], [9.552, 3.708, 20.732], [9.737, 3.854, 18.665], [6.053, 5.137, 22.261], [9.253, 7.613, 16.014], [4.302, 6.292, 21.833], [7.803, 2.304, 20.247], [7.838, 8.04, 17.62], [0.803, 6.292, 21.83], [9.552, 7.579, 22.205], [0.919, 9.803, 17.969], [4.302, 4.826, 20.444], [2.835, 9.108, 18.623], [9.552, 8.958, 20.736], [0.637, 9.59, 15.973], [4.305, 10.079, 20.44], [9.552, 2.328, 22.2], [7.942, 5.151, 16.046], [2.553, 8.959, 20.735], [4.282, 10.714, 18.195], [0.803, 1.043, 21.828], [6.737, 8.187, 15.884], [5.537, 2.354, 13.731], [3.372, 8.509, 13.643], [6.052, 10.386, 22.266], [6.142, 1.084, 18.389], [9.553, 5.139, 22.259], [2.174, 3.795, 18.628], [5.018, 8.536, 14.868], [7.836, 2.578, 17.433], [0.843, 5.843, 18.366], [6.053, 2.326, 22.199], [7.803, 4.826, 20.442], [6.049, 7.578, 22.207], [1.36, 2.47, 15.841], [8.196, 8.243, 14.611], [6.698, 5.967, 12.929], [-0.033, 1.048, 14.056], [6.396, 6.278, 15.661], [2.27, 0.937, 17.732], [6.794, 10.656, 15.691], [0.463, 9.891, 11.325], [3.083, 5.862, 14.089], [4.004, 4.035, 18.259], [5.735, 8.958, 18.598], [4.672, 1.863, 11.98], [5.48, 6.817, 13.985]]}, "run_times": ["melt and quench of 2 cells with the learned potential PET-MAD, 64 runs (157 atoms): 1,957 to 4,808 s each on 4 vCPUs (AMD EPYC, Intel Xeon).", "r²SCAN relaxation, 126 runs (157 atoms): 85 to 944 s each on 16 vCPUs (AMD EPYC, Intel Xeon).", "HSE06 single point, 4 runs (157 atoms): 383 to 562 s each on 16 vCPUs (AMD EPYC)."]}